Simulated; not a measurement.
{"formula": "GeO2", "space_group": "Pbcn", "property": "point defect", "of": {"defect": "O vacancy"}, "method": {"name": "r²SCAN supercell at one k-point, searched from several starting structures in PBEsol, corrected for its size, and set against HSE06's band edges", "program": "VASP 6.6.1, with our DFT code for the band edges and the permittivity, and pydefect 0.10.1 for the correction", "known_error": "Seven anion vacancies' levels were 0.6 eV from measured ones on average; formation energies were 0.5 eV off for Schottky and Frenkel pairs, nearly all in halides, and a like calculation of neutral oxygen vacancies was 0.8 eV off."}, "notes": ["Charges from +2 to 0 were calculated, in a supercell of 96 atoms whose images lie 10.1 Å apart. There, at one mean-value k-point, away from Γ, VASP relaxed seven defect structures with PBEsol, and then, with r²SCAN, the best at each charge that the defect held. A relaxation stops, often at its first step in the second functional, once it is predicted to gain under 4 meV more in the first or 8 meV in the second, and that gain is counted. One that runs out of steps may have up to 50 meV left. The size correction (after Kumagai and Oba) uses a static permittivity of 12.0 to 13.7 by axis.", "The remaining notes are on the crystal's structure and ground state.", "The gap in r²SCAN is typically 20 to 30% too narrow, by our tests."], "caution": "Some of these results are doubtful; see the notes after them.", "structure": {"cell": {"a": 4.31, "b": 5.326, "c": 4.771}, "sites": [["Ge", "4c", 0, 0.1578, 0.25], ["O", "8d", 0.2319, 0.1133, 0.5794]], "relaxed_in": "r²SCAN", "starting_structure": "a calculated one from the Materials Project"}, "values": {"host_band_gap_eV": 3.98, "stable_charges": [2, 0], "further_charges_may_be_stable": true, "transition_levels": [{"charges": "+2/0", "above_valence_band_eV": 2.79, "below_conduction_band_eV": 1.19}], "formation_energy_with_fermi_level_at_valence_band_top_eV": {"+2": -3.35, "+1": -0.53, "0": 2.23}, "formation_energy_with_fermi_level_in_mid_gap_eV": 0.62, "growth_for_these_energies": {"favours_the_defect": "most", "chemical_potentials_from_elements_at_0_K_eV": {"O": -2.67}, "in_equilibrium_with": ["elemental Ge"]}, "opposite_growth": {"chemical_potentials_from_elements_at_0_K_eV": {"O": -1.1}, "in_equilibrium_with": ["O₂ gas at 1000 K and 1 bar"], "adds_to_formation_energy_eV": 1.57}, "capture_of_a_carrier": {"charge_before": 0, "captures": "hole", "zero_phonon_line_eV": 2.75, "relaxation_energy_eV": 1.31, "mean_phonon_energy_meV": 50, "huang_rhys_factor": 26.2, "classical_barrier_to_nonradiative_capture_eV": 0.4, "emission_peak_if_radiative_eV": 1.45, "emission_width_at_300_K_eV": 0.7}}, "ground_state": {"method": "r²SCAN", "program": "our DFT code", "energy_above_hull_meV_per_atom": 36, "magnetic_order": "none"}, "notes_on_the_results": {"notes": ["Aligned by the mean electrostatic potential, HSE06's valence-band top lies 0.88 eV below r²SCAN's, and its conduction-band bottom 0.31 eV above r²SCAN's, whose gap is 2.79 eV with the supercell's settings. Unless it is said below, a deep level stays put while those edges move, so its depth changes by that edge's shift.", "The level (+2/0) takes more than one electron at once, but there the charge +1 lies 0.04 eV higher, so near that a negative U isn't shown.", "At a charge of +2, its 3 nearest Ge (at first 1.87 to 1.94 Å away) move about 0.25 Å outwards. At a charge of 0, its 3 nearest Ge (at first 1.87 to 1.94 Å away) move by up to 0.1 Å outwards and 0.2 Å inwards.", "At a charge of 0 the defect can capture a hole from the valence-band top, which frees 2.75 eV. The atoms then move, by 3.3 amu^½ Å in mass-weighted distance, and give 1.31 eV to phonons, so the emission peaks at 1.45 eV. Of that relaxation, 0.34 eV is the correction for the cell's size, mostly for the ions' polarisation beyond it. The motion and its forces are only those within the cell. By the forces that set off that motion, the phonons' mean energy is 50 meV, and so the Huang–Rhys factor is 26. That makes the band 0.60 eV wide at half its height in the cold, and 0.70 eV at 300 K. The two states' parabolas cross 0.40 eV up, which is the classical barrier to capture without light. Any error in HSE06's gap passes into these energies. This capture is at the level (+1/0), 2.75 eV above the valence-band top and 1.22 eV below the conduction-band bottom. That isn't among the levels above, since the state at a charge of +1 misses being stable by 0.04 eV where it comes nearest. In that state, with one unpaired electron and 34% of the atoms' spin on two Ge, its 3 nearest Ge (at first 1.87 to 1.94 Å away) move about 0.1 Å outwards. Stiff modes rule the phonons' mean energy, so the Huang–Rhys factor is a lower bound. The hole is taken from its band's edge, though by this method it first traps itself in this crystal, by 0.62 eV, which would lower the zero-phonon line by as much. In our tests in GaN, this method's emission peaks were 0.15 to 0.9 eV too low.", "No run was made at a negative charge, since the search stops where PBEsol shows no level of the defect's own for more electrons, so such a state isn't ruled out.", "O₂ is taken as no richer than at 1000 K and 1 bar, and all else is at 0 K. With the Fermi level less than 1.68 eV above the valence-band top its energy is below zero, so it would form until it had pushed the Fermi level back.", "HSE06 often makes so wide a gap too narrow, by a few tenths of an eV or, in the widest, by over 2 eV, so levels may lie further from one edge or both than is given, and one just inside the true gap may be missed. The edges' error also passes into the formation energies of charged states, and of those with a shallow or localised carrier.", "The remaining notes are on the crystal's structure and ground state.", "The crystal lies 36 meV per atom above another structure of this formula, one from the Materials Project in space group P4_2/mnm."]}, "run_times": {"this_property": ["Our DFT code, r²SCAN single point (12 atoms, 96 k-points): 5 s on 4 vCPUs (AMD EPYC).", "Our DFT code, HSE06 single point (12 atoms, 108 k-points): 21 s on 16 vCPUs (AMD EPYC).", "Our DFT code, r²SCAN single point with band energies (12 atoms, 216 k-points, bands at 4 k-points): 8 s on 4 vCPUs (AMD EPYC).", "Our DFT code, r²SCAN DFPT Γ-point phonons, permittivity and Born charges with their ground state (12 atoms, 150 k-points, further k-points of its own for the field's response): 25 s on 16 vCPUs (AMD EPYC).", "pydefect, finite-size charge corrections, 8 runs: 2 to 3 s each on 4 vCPUs, summing to 21 s.", "Its runs, timed or not, include those on the perfect crystal, and any on an element, but not those behind its hull of competing phases."]}}